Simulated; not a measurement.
{"formula": "NiCrSbO6", "space_group": "P4_2nm", "property": "orbital make-up of the electronic states", "method": {"name": "r²SCAN+U (U = 2.4 eV on Ni and 1 eV on Cr), with Löwdin's projections of the states", "program": "our DFT code", "known_error": "In our tests on eleven compounds of Cr to Ni, VASP's U, which acts on other orbitals than our DFT code's, gave the d states 1 to 9 points more of the valence edge, in one made the lowest empty state another band's, and moved the d states' centre up by up to 0.4 eV and the anion's p down by up to 0.6 in the five where those were compared, while another choice of orbitals often changes a share by 10 to 60% of itself."}, "notes": ["Our DFT code projects the states on free atoms' orbitals, made orthogonal by Löwdin's method, and our own script averages over energy, so counts and shares are approximate.", "A shell's centre is the mean energy of the middle 80% of its filled states, over all its element's atoms, and its marks are the means around their 10% and 90% points. Its count includes its share of the bonds, so a formally empty shell has one too.", "What a shell has below the lowest energy that is counted, as in the 2s bands of N, O and F, is left out, so its count can be short.", "Energies are from the valence-band top, and states are counted down to −12 eV, or −17 for Sb 5s. A shell may have gaps between its marks, so its centre is a mean and needn't be a level. Weight in a distant band can pull a mark far out, and the centre too.", "The U lowers the filled states of the shell that it acts on and raises the empty ones, so these figures depend on its size.", "The shares of the highest filled and the lowest empty state are means over any states that are degenerate with them. Those within 0.3 eV can differ, since a flatter band nearby can outweigh that state.", "The rest of the states lies in shells that aren't named, such as most elements' outer s, or in no orbital, as between the atoms. Most metals' empty p shells aren't projected on, so their neighbours' counts and shares take in part of that weight.", "These states are calculated without spin–orbit coupling, which would split Sb 5p.", "The remaining notes are on the crystal's structure and ground state.", "In our tests on oxides, the gap in r²SCAN with a U missed measured ones by 0.5 eV on average, and was about as often too wide as too narrow.", "r²SCAN+U can choose the wrong magnetic order, or give one to a crystal that really has none."], "caution": "The crystal's structure or ground state is in some doubt; see the notes after the results.", "values": {"filled_shells": {"Ni 3d": {"electrons_per_atom": 8.1, "centre_eV": -2.75, "lower_mark_eV": -5.4, "upper_mark_eV": -0.8}, "Cr 3d": {"electrons_per_atom": 3.9, "centre_eV": -3.67, "lower_mark_eV": -6.2, "upper_mark_eV": -1.2}, "Sb 5s": {"electrons_per_atom": 0.7, "centre_eV": -8.57, "lower_mark_eV": -9.0, "upper_mark_eV": -4.7}, "Sb 5p": {"electrons_per_atom": 1.0, "centre_eV": -5.38, "lower_mark_eV": -6.7, "upper_mark_eV": -2.4}, "O 2p": {"electrons_per_atom": 4.9, "centre_eV": -3.25, "lower_mark_eV": -6.3, "upper_mark_eV": -0.9}}, "shares_within_0.3_eV_of_the_valence_band_top_percent": {"O 2p": 69, "Ni 3d": 21, "Cr 3d": 6, "the rest": 3}, "shares_within_0.3_eV_of_the_conduction_band_bottom_percent": {"O 2p": 45, "Cr 3d": 41, "Ni 3d": 8, "Sb 5p": 2, "the rest": 4}, "shares_of_the_highest_filled_state_percent": {"O 2p": 65, "Ni 3d": 23, "Cr 3d": 9, "the rest": 3}, "shares_of_the_lowest_empty_state_percent": {"Cr 3d": 48, "O 2p": 44, "Ni 3d": 3, "Sb 5p": 1, "Sb 5s": 1, "the rest": 4}}, "structure": {"cell": {"a": 4.518, "c": 9.051}, "sites": [["Ni", "2a", 0, 0, 0], ["Cr", "2a", 0, 0, 0.3359], ["Sb", "2a", 0, 0, 0.6671], ["O", "4c", 0.1902, 0.1902, 0.4921], ["O", "4c", 0.1942, 0.1942, 0.1741], ["O", "4c", 0.2109, 0.2109, 0.8299]], "relaxed_in": "r²SCAN+U (U = 2.4 eV on Ni and 1 eV on Cr)", "starting_structure": "a calculated one from the Alexandria database"}, "ground_state": {"method": "r²SCAN+U", "program": "our DFT code", "energy_above_hull_meV_per_atom": 122, "magnetic_order": "antiferromagnetic"}, "notes_on_the_results": {"notes": ["The remaining notes are on the crystal's structure and ground state.", "The electrons with a U may settle in several states, and this is the lowest that a search found in this cell.", "The ground state's band edges weren't searched for again with spin–orbit coupling, so its gap with that may be too wide."]}, "run_times": {"this_property": ["Our DFT code, r²SCAN+U single point with density of states (36 atoms, 5×5×5 k-mesh, 9×9×9 k-mesh for the density of states, spin-polarised): 4.5 min on 16 vCPUs (Intel Xeon)."]}}